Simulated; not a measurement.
{"formula": "WSe2", "space_group": "P6_3/mmc", "property": "point defect", "of": {"defect": "Ga on W's site"}, "method": {"name": "HSE06 supercell at one k-point, with the atoms relaxed from where r²SCAN+rVV10 left them after a search in PBEsol, and corrected for its size, with r²SCAN+rVV10's changes of energy in a larger supercell of 114 atoms", "program": "VASP 6.6.1, with our DFT code for the band gap and the permittivities, and pydefect 0.10.1 for the correction", "known_error": "This sort of defect wasn't checked systematically, but donors' levels deeper than 0.1 eV were 0.3 eV from measured ones on average, and anion vacancies' 0.5 eV; those tests had no larger supercell and no relaxation in the hybrid. This method failed a later check on impurities of many sorts, though it would have passed without the cases in Ge. It missed 11 of 52 measured levels, and we allowed at most a fifth. With each missed one put at a band edge, it was off by 17% of the gap on average, and a guess of mid-gap by 24%. That leaves out 54 more, which it hadn't settled or hadn't been run for. Of the 33 in hosts other than Ge it missed 2, and was off by 9%, against that guess's 24%."}, "notes": ["Charges from +1 to −1 were calculated, in a supercell of 54 atoms whose images lie 9.9 Å apart. There, at one mean-value k-point, away from Γ, VASP relaxed twelve defect structures with PBEsol, and then, with r²SCAN+rVV10, the best at each charge that the defect held. A relaxation stops, often at its first step in the second functional, once it is predicted to gain under 4 meV more in the first or 8 meV in the second, and that gain is counted. One that runs out of steps may have up to 50 meV left. The size correction (after Kumagai and Oba) uses a static permittivity of 6.4 to 14.6 by axis.", "No charge more negative than −1 was calculated, though it may reach one, so a level may be missing. This Ga has three valence electrons fewer than the W that it replaces, so the defect could take electrons as far as a charge of −3, and may well have further acceptor levels. Each charge's spin was chosen at a k-point that splits degenerate levels, and in PBEsol unless another came close there, so a higher one may be the true one. Only the nearest neighbours are listed, so longer bonds may be left out.", "The remaining notes are on the crystal's structure and ground state.", "The gap in r²SCAN+rVV10 is typically 20 to 30% too narrow, by our tests."], "caution": "Some of these results are doubtful; see the notes after them.", "values": {"host_band_gap_eV": 1.52, "stable_charges": [0, -1], "further_charges_may_be_stable": true, "transition_levels": [{"charges": "0/-1", "above_valence_band_eV": 0.59, "below_conduction_band_eV": 0.93}], "capture_of_a_carrier": {"charge_before": 0, "captures": "electron", "zero_phonon_line_eV": 0.93, "relaxation_energy_eV": 0.08, "mean_phonon_energy_meV": null, "huang_rhys_factor": null, "classical_barrier_to_nonradiative_capture_eV": null, "emission_peak_if_radiative_eV": 0.85, "emission_width_at_300_K_eV": 0.15}}, "structure": {"cell": {"a": 3.3, "c": 13.149}, "sites": [["W", "2c", "1/3", "2/3", 0.25], ["Se", "4f", "1/3", "2/3", 0.6233]], "relaxed_in": "r²SCAN+rVV10", "starting_structure": "a measured one from the Crystallography Open Database"}, "ground_state": {"method": "r²SCAN+rVV10", "program": "our DFT code", "energy_above_hull_meV_per_atom": 0, "magnetic_order": "none"}, "notes_on_the_results": {"notes": ["VASP then relaxed the perfect cell and three of the defect's structures in HSE06, on the same lattice but without dispersion forces. The perfect cell's atoms moved by up to 0.02 Å, which gained 0.13 eV, and the defect's structures were given the same moves beforehand. The valence-band top is the perfect cell's highest level, moved by r²SCAN's step from its k-point to the true top. The gap of 1.52 eV is HSE06's by our DFT code on r²SCAN's structure, plus the 0.02 eV by which relaxing widened it at the cell's k-point. These values leave out spin–orbit coupling, which narrows the ground state's gap by 0.08 eV.", "With r²SCAN+rVV10, VASP also relaxed the states that are stable or nearly so in a larger supercell, of 114 atoms whose images lie 14.4 Å apart, and corrected them likewise. That changed their energies by +0.36 eV at +1, +0.11 eV at 0 and +0.10 eV at −1. HSE06 wasn't run in that cell, and its energies at those charges are given the same changes.", "As the Fermi level rises through the gap, the defect's charge goes from 0 to −1. (0/−1) lies 0.59 eV above the valence-band top and 0.93 eV below the conduction-band bottom. No positive state was found to be stable in the gap (though the crossing (+1/0) lies only 0.27 eV inside the valence band).", "Counting from the valence-band top, the study from r²SCAN+rVV10's energies, in HSE06's gap of 1.50 eV on r²SCAN's structure, has (0/−1) at 0.57 eV.", "At a charge of −1, with two unpaired electrons and 79% of the atoms' spin on five W, it has 6 Se at 2.53 to 2.57 Å, where W had 6 Se at 2.52 Å. At a charge of 0, with one unpaired electron and 65% of the atoms' spin on two W, it has 6 Se at 2.54 to 2.61 Å, where W had 6 Se at 2.52 Å.", "The defect's own relaxation in HSE06 gained 0.01 eV at +1, 0.00 eV at 0 and 0.00 eV at −1.", "At a charge of 0 the defect can capture an electron from the conduction-band bottom, which frees 0.93 eV. The atoms then move, by 1.6 amu^½ Å in mass-weighted distance, and give 0.08 eV to phonons, so the emission peaks at 0.85 eV. They relax too little within the cell for the phonons' energy to be told from noise, but by a classical estimate the band is 0.15 eV wide at half its height at 300 K. As it came, that energy is 19 meV, for a Huang–Rhys factor of 4.3, which is only for information. The two states' parabolas cross 2.3 eV up, which is the classical barrier to capture without light. Any error in HSE06's gap passes into these energies. With so little relaxation the barrier can't be told from noise either. In our one test, HSE06 put the emission of C in GaN 0.6 eV too low.", "In r²SCAN another spin lay about as low at a charge of −1. The hybrid wasn't run with that spin, so such a charge may be more stable than it seems here.", "The functionals r²SCAN+rVV10, HSE06 and DD-RSH-CAM agree that this defect can turn negative (an acceptor level), and that it is stable at a charge of 0 and −1. A level counts here however deep it is, and needn't dope the crystal. Further charges may be stable in each. The one level that can be compared is (0/−1): r²SCAN+rVV10, HSE06 and DD-RSH-CAM put it 38%, 39% and 39% of the way up their gaps, and differ by 1% of the gap. These results aren't independent: each hybrid starts from r²SCAN+rVV10's structures and spins and tries no other charge, and r²SCAN+rVV10 takes HSE06's band edges.", "Across a series of dopants on W's site in this crystal, r²SCAN+rVV10, HSE06 and DD-RSH-CAM mostly agree on the trend of the levels that all three give as values. Among 15 dopants, 109 pairs of those levels have the same charges and lie at least 5% of the gap apart in some functional, and all three put 108 of these pairs in the same order. That leaves out any level that one of them doesn't settle, on which they may agree less. On whether a dopant can turn positive, negative, both or neither anywhere in the gap, they agree for 13 of the 15 whose stable charges all three give."]}, "run_times": {"this_property": ["Our DFT code, r²SCAN single point, 2 runs (6 atoms): 4 s (363 k-points) and 6 s (98 k-points) on 4 vCPUs.", "Our DFT code, r²SCAN single point with band energies, 3 runs (6 atoms): from 4 s (98 k-points, bands at 27 k-points) to 15 s (243 k-points, bands at 4 k-points) on 4 vCPUs, summing to 28 s.", "Our DFT code, HSE06 single point with band energies (6 atoms, 128 k-points, bands at 3 k-points): 21 s on 16 vCPUs (AMD EPYC).", "Our DFT code, r²SCAN DFPT Γ-point phonons, permittivity and Born charges with their ground state (6 atoms, 128 k-points, further k-points of its own for the field's response): 44 s on 4 vCPUs (AMD EPYC 9R45).", "pydefect, finite-size charge corrections, 18 runs: 2 to 3 s each on 4 vCPUs (AMD EPYC), summing to 39 s.", "Its runs, timed or not, include those on the perfect crystal, and the semilocal search for the defect's structures."]}}